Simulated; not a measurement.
{"formula": "Ni5Pd6Cu", "space_group": "Immm", "property": "electric field gradients and quadrupole couplings", "method": {"name": "r²SCAN", "program": "our DFT code", "known_error": "In our tests on 74 crystals, none a known magnet or with a U, 83 quadrupole couplings lay typically 10% from the measured ones, but small ones can be far off, and in four salts with nearly degenerate d orbitals Fe's Mössbauer splittings were mostly 1.6 to 3 times too large."}, "notes": ["The gradients are for atoms at rest. Vzz is the tensor's principal value of largest size. A coupling is the size of eQVzz/h, for the isotope's tabulated quadrupole moment Q (Stone, IAEA, INDC(NDS)-0833, 2021). A site's number counts its element's sites in the structure's order.", "The gradients are those of the magnetic state, whose order, uneven filling of the orbitals or slight distortion can give a site a gradient or an asymmetry that the structure's symmetry forbids. Where it makes a site's atoms differ, the largest is given. An NQR line leaves out the hyperfine field of that order, which would split it.", "The remaining notes are on the crystal's structure and ground state.", "r²SCAN can give a metal moments that are too large, or that the real one lacks, and can choose the wrong order."], "caution": "Some of these results are doubtful; see the notes after them.", "structure": {"cell": {"a": 3.826, "b": 7.076, "c": 11.498}, "sites": [["Ni", "2a", 0, 0, 0], ["Ni", "4i", 0, 0, 0.3311], ["Ni", "4j", 0.5, 0, 0.1661], ["Pd", "4h", 0, 0.2508, 0.5], ["Pd", "8l", 0, 0.25, 0.1672], ["Cu", "2d", 0.5, 0, 0.5]], "relaxed_in": "r²SCAN", "starting_structure": "a calculated one from the Alexandria database"}, "values": {"sites": {"Ni1": {"Vzz_1e21_V_per_m2": -4.13, "asymmetry": 0.15, "isotope": "61Ni", "quadrupole_coupling_size_MHz": 16.2, "highest_NQR_line_MHz": 8.12}, "Ni2": {"Vzz_1e21_V_per_m2": 4.37, "asymmetry": 0.75, "isotope": "61Ni", "quadrupole_coupling_size_MHz": 17.1, "highest_NQR_line_MHz": 9.32}, "Ni3": {"Vzz_1e21_V_per_m2": 1.51, "asymmetry": 0.24, "isotope": "61Ni", "quadrupole_coupling_size_MHz": 5.91, "highest_NQR_line_MHz": 2.98}, "Pd1": {"Vzz_1e21_V_per_m2": 1.78, "asymmetry": 0.26, "isotope": "105Pd", "quadrupole_coupling_size_MHz": 28.3, "highest_NQR_line_MHz": 8.39}, "Pd2": {"Vzz_1e21_V_per_m2": 1.85, "asymmetry": 0.19, "isotope": "105Pd", "quadrupole_coupling_size_MHz": 29.5, "highest_NQR_line_MHz": 8.79}, "Cu": {"Vzz_1e21_V_per_m2": -0.65, "asymmetry": 0.07, "Vzz_axis": "along b", "isotope": "63Cu", "quadrupole_coupling_size_MHz": 3.48, "highest_NQR_line_MHz": 1.74}}}, "ground_state": {"method": "r²SCAN", "program": "our DFT code", "energy_above_hull_meV_per_atom": 51, "magnetic_order": "ferromagnetic"}, "notes_on_the_results": {"notes": ["By Löwdin's projections, Cu's d orbitals hold 9.77 electrons, and dxy + dx²−y² − (dxz + dyz)/2 − dz² is +0.01, with z along the axis of Vzz. These counts move charge from anions to cations, so they compare only between sites with like neighbours, and to about 0.03 electron. A positive imbalance makes Vzz more positive, but uneven p orbitals, which aren't counted, often outweigh it.", "The gradient at Pd1 and Pd2 is what is left of large parts that cancel. In our repeats of gradients over 0.3 × 10²¹ V/m² that passed our other checks, our DFT code's and VASP's sizes differed by over a quarter at 3 of 36 sites of Pd and 12 of 55 of Pt.", "The gradient at Ni1, Ni2 and Ni3 is less sure than the known error says. In our repeats of gradients over 0.3 × 10²¹ V/m² that passed our other checks, our DFT code's and VASP's sizes differed by over a quarter at 17 of 48 sites of Ni and 12 of 44 of Ir, against 4% of all others.", "At Ni1, Ni2, Ni3, Pd1 and Pd2, a coarser mesh of k-points may change the gradient by up to a quarter, or by 0.04 × 10²¹ V/m² where it is small."]}, "run_times": {"this_property": ["Our DFT code, r²SCAN single point with electric field gradients, 2 runs (12 atoms, spin-polarised): 86 s (540 k-points) and 1.8 min (1,152 k-points) on 16 vCPUs (Intel Xeon).", "Our DFT code, r²SCAN single point (12 atoms, 540 k-points, spin-polarised): 1.7 min on 16 vCPUs (Intel Xeon).", "Together these used 79 vCPU-minutes."]}}